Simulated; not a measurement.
{"formula": "K2Ca3Si3O10", "space_group": "P-1", "property": "relaxed structure and formation energy", "method": {"name": "r²SCAN", "program": "dft", "known_error": "On oxides and halides in our tests, it missed measured formation enthalpies by 0.07 eV per atom and volumes by 1% on average. Its competing phases and elements may have used any of our builds. Put on one zero, their energies agreed within 0.13 meV per atom in nine of ten, but about one magnetic run in fifty ended in another state."}, "notes": ["A learned potential took the relaxation's first steps, and DFT finished it. No distortion of lower symmetry was looked for, except any that an order of spins or orbitals brings, so the crystal may be unstable against one.", "The hull is built from a list of measured and predicted phases of these elements, in the same method. Most of those were relaxed by a learned potential and then loosely by DFT, which in a few left the potential's cell as it was.", "A label such as K1 counts that element's sites, in the structure's order.", "The formation energy is relative to bcc K, fcc Ca, diamond Si and O₂ molecules.", "The gap in r²SCAN is typically 20 to 30% too narrow, by our tests."], "values": {"formation_energy_eV_per_atom": -3.066, "energy_above_hull_meV_per_atom": 0, "cohesive_energy_eV_per_atom": 5.86, "band_gap_eV": 4.83, "gap_is_direct": false, "least_direct_gap_eV": 5.0, "density_g_per_cm3": 3.0, "volume_Å3_per_atom": 13.6, "magnetic_order": "none", "dimensions_of_bonding": 3, "is_polar": false, "nearest_neighbours_Å": {"Si–O": 1.6, "Ca–O": 2.27, "K–O": 2.64}, "neighbours": {"K1": "8 O at 2.66 to 2.97 Å", "K2": "9 O at 2.64 to 3.22 Å and 2 Si at 3.21 and 3.23 Å [1 more O at 3.45 Å]", "Ca1 and Ca2": "6 O at 2.27 to 2.53 Å [CaO₆ octahedron, uneven bonds, angles 69 to 113°; more O from 3.23 Å]", "Ca3": "6 O at 2.32 to 2.63 Å [1 more O at 3.20 Å]", "Si1, Si2 and Si3": "4 O at 1.60 to 1.67 Å [SiO₄ tetrahedron, angles 105 to 119°]", "O1": "1 Si at 1.60 Å, 3 Ca (2 at 2.40 and 1 at 2.63 Å) and 1 K at 2.81 Å", "O2": "1 Si at 1.65 Å, 2 Ca at 2.27 and 2.33 Å and 2 K at 2.70 and 3.22 Å", "O3 and O9": "1 Si at 1.60 to 1.64 Å, 2 Ca at 2.27 to 2.38 Å and 1 K at 2.64 to 2.71 Å", "O4": "1 Si at 1.65 Å and 3 Ca (1 at 2.32, 1 at 2.39 and 1 at 2.53 Å)", "O5": "1 Si at 1.64 Å, 1 Ca at 2.30 Å and 4 K at 2.66 to 2.99 Å", "O6": "2 Si at 1.65 and 1.67 Å (165° apart) and 3 K (1 at 2.77, 1 at 2.82 and 1 at 2.91 Å)", "O7": "2 Si at 1.64 and 1.65 Å (144° apart) and 1 K at 2.93 Å", "O8": "1 Si at 1.62 Å, 3 Ca (1 at 2.42, 1 at 2.47 and 1 at 2.55 Å) and 2 K at 2.88 and 3.04 Å", "O10": "1 Si at 1.60 Å, 2 Ca at 2.34 and 2.42 Å and 2 K at 2.97 and 3.18 Å"}, "shortest_distances_of_other_pairs_Å": {"Ca–Si": 3.1, "Si–Si": 3.13, "K–Si": 3.15, "Ca–Ca": 3.23, "K–Ca": 3.35, "K–K": 3.77}, "lowest_mixture_of_other_formulas": [{"formula": "K4CaSi3O9", "space_group": "Ama2", "share_of_atoms": 0.472, "formation_energy_eV_per_atom": -2.776, "structure_is_by_analogy": true}, {"formula": "Ca8Si5O18", "space_group": "Pbcn", "share_of_atoms": 0.431, "formation_energy_eV_per_atom": -3.312, "structure_is_from": "the Materials Project"}, {"formula": "Ca2SiO4", "space_group": "Pnma", "share_of_atoms": 0.097, "formation_energy_eV_per_atom": -3.327, "structure_is_from": "the Materials Project"}], "energy_above_that_mixture_meV_per_atom": -6}, "structure": {"cell": {"a": 5.665, "b": 7.389, "c": 11.895, "alpha": 85.73, "beta": 80.53, "gamma": 88.41}, "sites": [["K", "2i", 0.1687, 0.4411, 0.3507], ["K", "2i", 0.2788, 0.5401, 0.8749], ["Ca", "2i", 0.1727, 0.9713, 0.3609], ["Ca", "2i", 0.2093, 0.7447, 0.1251], ["Ca", "2i", 0.2695, 0.004, 0.8427], ["Si", "2i", 0.2469, 0.2292, 0.0796], ["Si", "2i", 0.3406, 0.3129, 0.6498], ["Si", "2i", 0.362, 0.7548, 0.59], ["O", "2i", 0.0812, 0.2386, 0.7042], ["O", "2i", 0.1069, 0.2165, 0.9697], ["O", "2i", 0.1199, 0.8316, 0.5499], ["O", "2i", 0.1295, 0.07, 0.1751], ["O", "2i", 0.2124, 0.4333, 0.125], ["O", "2i", 0.3248, 0.5369, 0.6355], ["O", "2i", 0.4198, 0.2454, 0.5208], ["O", "2i", 0.4641, 0.7503, 0.2693], ["O", "2i", 0.4665, 0.8113, 0.9604], ["O", "2i", 0.4646, 0.8536, 0.6863]], "relaxed_in": "r²SCAN", "before_relaxation": {"source": "a calculated one from the Materials Project", "space_group": "P-1", "cell": {"a": 5.724, "b": 7.487, "c": 12.064, "alpha": 85.42, "beta": 80.47, "gamma": 88.32}, "sites": [["K", "2i", 0.1673, 0.4387, 0.3485], ["K", "2i", 0.2793, 0.5398, 0.8742], ["Ca", "2i", 0.169, 0.9701, 0.3602], ["Ca", "2i", 0.2068, 0.7444, 0.1231], ["Ca", "2i", 0.2719, 0.0042, 0.8398], ["Si", "2i", 0.2491, 0.2288, 0.0783], ["Si", "2i", 0.342, 0.3147, 0.65], ["Si", "2i", 0.3637, 0.7547, 0.5893], ["O", "2i", 0.083, 0.2385, 0.7042], ["O", "2i", 0.116, 0.2155, 0.9667], ["O", "2i", 0.1219, 0.8334, 0.5498], ["O", "2i", 0.1286, 0.07, 0.1736], ["O", "2i", 0.2116, 0.4327, 0.1227], ["O", "2i", 0.3234, 0.5382, 0.6375], ["O", "2i", 0.4194, 0.2508, 0.5211], ["O", "2i", 0.4615, 0.7501, 0.2701], ["O", "2i", 0.4627, 0.8112, 0.9584], ["O", "2i", 0.469, 0.8543, 0.6836]]}}, "measured": ["Measured at an unlisted temperature: a = 5.670 Å, b = 7.375 Å, c = 11.831 Å, α = 86.20°, β = 80.62° and γ = 88.70° (Schmidmair et al., Journal of Solid State Chemistry, 2015; COD 1561885). The relaxed volume is 0.6% larger. In the measured cell, the relaxed fractional coordinates put every atom within 0.10 Å of its measured place."], "notes_on_the_results": {"notes": ["Its formula gives only the ratio of its atoms. Judged by their distances, some form Si4O12 groups.", "Through its 6 O, Ca1 shares a face with 1 Ca, edges with 3 Ca, and corners with 6 Si. Through its 6 O, Ca2 shares faces with 2 Ca, and corners with 2 Ca (Ca–O–Ca 94 to 108°) and 6 Si. Through its 6 O, Ca3 shares a face with 1 Ca, edges with 2 Ca and 1 Si, and corners with 2 Ca (Ca–O–Ca 94 to 108°) and 4 Si. Through its 4 O, Si1 shares corners with 8 Ca. Through its 4 O, Si2 shares an edge with 1 Ca, and corners with 4 Ca and 2 Si (Si–O–Si 144 to 165°). Through its 4 O, Si3 shares corners with 4 Ca and 2 Si (Si–O–Si 144 to 165°). That count leaves out K.", "Another structure of this formula, one from the Materials Project in space group C2/c, lies 3 meV per atom above the crystal, which counts as a tie, and its volume is about 3% smaller.", "The relaxed crystal is itself among the listed phases, one from the Materials Project, and the Materials Project or the COD lists a sample in its space group.", "No moments survive from a start with parallel spins.", "The band gap is indirect, from the zone-boundary point k = (0, 0.5, 0.5) to Γ. The least direct gap lies at Γ. Here k is in the reciprocal axes of the conventional cell."]}, "run_times": {"relaxation_and_ground_state": ["The learned potential PET-MAD, first guess at the structure, which DFT may not use (36 atoms): 18 s on 4 vCPUs (AMD EPYC).", "r²SCAN single point, 2 runs (36 atoms): 19 s (24 k-points, spin-polarised) and 25 s (96 k-points) on 16 vCPUs (AMD EPYC).", "r²SCAN relaxation (36 atoms, 24 k-points, 7 steps): 22 s on 16 vCPUs (AMD EPYC).", "r²SCAN single point with band energies, 2 runs (36 atoms, 24 k-points): 18 s (bands at 29 k-points) and 44 s (bands at 104 k-points) on 16 vCPUs (AMD EPYC).", "Together these used 35 vCPU-minutes."]}}